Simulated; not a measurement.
{"formula": "AuSn", "space_group": "P6_3/mmc", "property": "relaxed structure and ground state", "method": {"name": "r²SCAN", "program": "VASP 6.6.1", "in_general": "The crystal is relaxed with density functional theory in VASP, a plane-wave PAW code, using r²SCAN, a meta-GGA functional, with spin. DFT starts from a learned potential's guess (PET-MAD or PET-OMat) where that lies near the starting structure, and from the starting structure too where the guess goes far. A few collinear magnetic orders are tried wherever a moment survives, and the relaxation keeps the starting symmetry unless such an order lowers it. All this is at 0 K, for perfectly ordered crystals, without zero-point energy, spin–orbit coupling, a Hubbard U or long-range dispersion forces. VASP gives the energies, forces and stresses, and our own optimiser moves the atoms and the cell, with the stress corrected for the finite cutoff.", "caveats": ["Grey tin, the reference for Sn, really lies about 0.02 eV per atom below white tin, the metal (Mehl et al., arXiv:2010.07168), and r²SCAN makes that 0.13. So a metal's formation energy can be about 0.1 eV too high for each Sn atom, as our fit to measured intermetallics also finds, with a wide scatter. That changes its energy above competing phases only as far as elemental Sn is one of those competing phases."]}, "notes": ["Grey tin, the reference for Sn, really lies about 0.02 eV per atom below white tin, the metal (Mehl et al., arXiv:2010.07168), and r²SCAN makes that 0.13. So a metal's formation energy can be about 0.1 eV too high for each Sn atom, as our fit to measured intermetallics also finds, with a wide scatter. That changes its energy above competing phases only as far as elemental Sn is one of those competing phases."], "structure": {"cell": {"a": 4.356, "c": 5.61}, "sites": [["Au", "2a", 0, 0, 0], ["Sn", "2c", "1/3", "2/3", 0.25]], "relaxed_in": "r²SCAN", "starting_structure": "a measured one from the Crystallography Open Database", "before_relaxation": {"space_group": "P6_3/mmc", "cell": {"a": 4.323, "c": 5.523}, "sites": [["Au", "2a", 0, 0, 0], ["Sn", "2c", "1/3", "2/3", 0.25]]}}, "values": {"volume_Å3_per_atom": 23.04, "density_g_per_cm3": 11.37, "formation_energy_eV_per_atom": -0.131, "cohesive_energy_eV_per_atom": 3.44, "band_gap_eV": 0.0, "magnetic_order": "none"}, "measured": ["Measured at an unlisted temperature: a = 4.323 Å and c = 5.523 Å (Zeitschrift für Physikalische Chemie, Abteilung B: Chemie der Elementarprozesse, Aufbau der Materie 14, 91, 1931; COD 1510301). Cells that old were often given in kX units, and so may be 0.2% too short. The relaxed volume is 3.1% larger."], "notes_on_the_results": {"notes": ["Relaxed AuSn: space group P6_3/mmc, 4 atoms in the primitive cell, 23.04 Å³ per atom, 11.37 g/cm³", "Neighbours: Au has 2 Au at 2.81 Å and 6 Sn at 2.88 Å. Sn has 6 Au at 2.88 Å. The shortest Sn–Sn distance is 3.77 Å.", "Formation energy: −0.131 eV per atom, from fcc Au (space group Fm-3m) and grey Sn (space group Fd-3m).", "Cohesive energy: 3.44 eV per atom, from free atoms. The elements' own are Au 3.39, Sn 3.22. These all leave out spin–orbit coupling, which usually lowers a free atom's energy more than a bound one's, and so would probably lower the crystal's cohesive energy by up to about 0.15 eV per atom.", "Magnetism: no moments. No lower state came from starting with parallel spins.", "Band gap (r²SCAN): none, so it is a metal. The density of states at the Fermi level, averaged over about 0.1 eV, is 0.32 per eV per atom."]}, "run_times": {"this_calculation": ["VASP, r²SCAN single point, 3 runs (4 atoms, light settings): from 36 s (384 k-points) to 77 s (384 k-points, spin-polarised) on 4 vCPUs (Intel Xeon), summing to 2.8 min.", "The learned potential PET-OMat, finite-difference Hessian to precondition DFT's relaxation, 2 runs (4 atoms): 8 to 9 s each on 4 vCPUs (Intel Xeon).", "VASP, r²SCAN relaxation (4 atoms, 294 k-points, 3 steps): 2.4 min on 4 vCPUs (Intel Xeon).", "VASP, r²SCAN relaxation (4 atoms, 1,440 k-points, 4 steps): 4.2 min on 16 vCPUs (Intel Xeon).", "VASP, r²SCAN single point with band energies (4 atoms, 567 k-points, bands at 114 k-points): 2.6 min on 4 vCPUs (Intel Xeon).", "Together these used 99 vCPU-minutes."]}}